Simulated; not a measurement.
{"formula": "CaV2O6", "space_group": "C2/m", "property": "point defect", "of": {"defect": "V vacancy"}, "method": {"name": "r²SCAN supercell at one k-point, searched from several starting structures in PBEsol, corrected for its size, and set against HSE06's band edges", "program": "VASP 6.6.1, with our DFT code for the band edges and the permittivity, and pydefect 0.10.1 for the correction"}, "notes": ["Charges from +1 to −5 were calculated, in a supercell of 54 atoms whose images lie 9.5 Å apart. There, at one mean-value k-point, away from Γ, VASP relaxed 61 defect structures with PBEsol, and then, with r²SCAN, the best at each charge that the defect held. A relaxation stops, often at its first step in the second functional, once it is predicted to gain under 4 meV more in the first or 8 meV in the second, and that gain is counted. One that runs out of steps may have up to 50 meV left. The size correction (after Kumagai and Oba) uses a static permittivity of 7.4 to 17.5 by axis.", "Each charge's spin was chosen at a k-point that splits degenerate levels, and in PBEsol unless another came close there, so a higher one may be the true one. Only the nearest neighbours are listed, so longer bonds may be left out.", "The remaining notes are on the crystal's structure and ground state.", "A crystal with this formula and space group has been made, but this one began from another, predicted structure, and needn't have the same arrangement of atoms.", "In our tests on thirteen oxides of pentavalent V, the gap in r²SCAN was from 13% narrower than the measured one to 30% wider, and more often wider."], "caution": "Some of these results are doubtful; see the notes after them.", "values": {"stable_charges": null, "transition_levels": null, "formation_energy_with_fermi_level_at_valence_band_top_eV": null, "formation_energy_with_fermi_level_in_mid_gap_eV": null}, "structure": {"cell": {"a": 10.111, "b": 3.636, "c": 7.131, "beta": 103.51}, "sites": [["Ca", "2a", 0, 0, 0], ["V", "4i", 0.2362, 0, 0.6712], ["O", "4i", 0.0901, 0, 0.7282], ["O", "4i", 0.246, 0, 0.3964], ["O", "4i", 0.36, 0, 0.874]], "relaxed_in": "r²SCAN", "starting_structure": "a calculated one from the Alexandria database"}, "ground_state": {"method": "r²SCAN", "program": "our DFT code", "energy_above_hull_meV_per_atom": 0, "magnetic_order": "none"}, "notes_on_the_results": {"notes": ["The band edges are HSE06's, by our DFT code, 4.5 eV apart. Aligned by the mean electrostatic potential, HSE06's valence-band top lies 0.72 eV below r²SCAN's, and its conduction-band bottom 0.63 eV above r²SCAN's, whose gap is 3.16 eV with the supercell's settings. Unless it is said below, a deep level stays put while those edges move, so its depth changes by that edge's shift.", "The defect's levels aren't settled, since at a charge of −5 the whole cell rearranged. Started from the same rearrangement, the perfect supercell gains nothing that matters in PBEsol, so the rearrangement is the defect's own, and reaches too far for this cell.", "The study goes on without counting those runs of the defect, so none of the numbers below is settled. That leaves no calculated state at a charge of −5, though one there may be stable. It may lie far lower, so any formation energy below may be far too high, and any charge beyond those that were calculated is a guess. As the Fermi level rises through the gap, the defect's charge goes from +1 to 0, then −1, then −2, then −3. (+1/0) lies 1.20 eV above the valence-band top and 3.30 eV below the conduction-band bottom. (0/−1) lies 2.20 eV above the valence-band top and 2.31 eV below the conduction-band bottom. (−1/−2) lies 3.48 eV above the valence-band top and 1.03 eV below the conduction-band bottom. (−2/−3) lies 3.81 eV above the valence-band top and 0.70 eV below the conduction-band bottom.", "At a charge of −3, one O atom nearby moves 2.2 Å, and then has 1 O at 1.47 Å, while one other O atom moves 2.0 Å away from the site. At a charge of −2, with one unpaired electron and 95% of the atoms' spin on two O, one O atom nearby moves 1.2 Å, and then has 1 O at 1.35 Å, while one other O atom moves 0.7 Å. At a charge of −1, with two unpaired electrons and 95% of the atoms' spin on two O, one O atom nearby moves 1.1 Å, and then has 1 O at 1.22 Å, while one other O atom moves 0.6 Å. At a charge of 0, with one unpaired electron and 86% of the atoms' spin on two O, one O atom nearby moves 1.7 Å, into the empty site, and then has 2 O at 1.30 to 1.41 Å. At a charge of +1, one O atom nearby moves 1.5 Å, and then has 2 O at 1.28 to 1.31 Å, while one other O atom moves 1.0 Å.", "Formation energy, not settled: 5.35 eV with the Fermi level in mid-gap (4.20 eV at the valence-band top and 1.37 eV at the conduction-band bottom), under the conditions of growth that favour the defect most, with a chemical potential, counted from the element at 0 K, of −6.02 eV for V, in equilibrium with O₂ gas at 1000 K and 1 bar and solid Ca₂V₂O₇ from the Materials Project. Under the conditions that favour it least, it costs 1.48 eV more.", "At a charge of 0 the defect can capture an electron from the conduction-band bottom, which frees 2.31 eV. Its luminescence isn't settled, since with the atoms held the charge of −1 didn't stay on the defect, so these numbers are only for information. The atoms then move, by 6.9 amu^½ Å in mass-weighted distance, and give 1.87 eV to phonons, so the emission peaks at 0.44 eV. By the forces that set off that motion, the phonons' mean energy is 15 meV, and so the Huang–Rhys factor is 121. That makes the band 0.40 eV wide at half its height in the cold, and 0.74 eV at 300 K. The two states' parabolas cross 0.03 eV up, which is the classical barrier to capture without light. Any error in HSE06's gap passes into these energies.", "At a charge of −1, −3 and −5 at least one starting structure didn't settle, or rearranged the whole cell, and is left out. At a charge of −3 or above, the vacancy's holes can bond the anions around it in many ways. So further starting structures brought those anions together, or moved one towards the empty site. The most promising new structures, if any, were also relaxed in r²SCAN, and count where it finds them clearly lower. A still lower one isn't ruled out. Not every starting structure settled in the search for a distortion that traps a hole at a charge of −3, so a lower state at a charge of −2 may have been missed.", "These further numbers aren't settled. A state at a charge of −5 isn't counted, since the whole cell rearranged. If it is counted, then by r²SCAN's own states, at +1, 0, −1, −2, −3 and −5, (−2/−5) lies 1.00 eV below the conduction-band bottom. At a charge of −2 the search for a trapped hole found one that is bound by 3.09 eV, but its level reached the gap's other edge, where this method can't follow it. The distortion that traps the hole costs 0.85 eV, so that its light would peak at 0.57 eV."], "on_the_method": {"known_error": "This sort of defect wasn't checked systematically, but donors' levels deeper than 0.1 eV were 0.4 eV from measured ones on average, and anion vacancies' 0.6 eV; formation energies were 0.5 eV off for Schottky and Frenkel pairs, nearly all in halides, and a like calculation of neutral oxygen vacancies was 0.8 eV off."}}, "run_times": {"this_property": ["Our DFT code, r²SCAN single point (9 atoms, 100 k-points): 7 s on 4 vCPUs (AMD EPYC).", "Our DFT code, HSE06 single point with band energies (9 atoms, 50 k-points, bands at 4 k-points): 43 s on 16 vCPUs (AMD EPYC).", "Our DFT code, r²SCAN single point with band energies (9 atoms, 162 k-points, bands at 4 k-points): 7 s on 4 vCPUs (AMD EPYC).", "Our DFT code, r²SCAN DFPT Γ-point phonons, permittivity and Born charges with their ground state (9 atoms, 100 k-points, further k-points of its own for the field's response): 17 s on 16 vCPUs (AMD EPYC).", "pydefect, finite-size charge corrections, 76 runs: 2 to 5 s each on 4 vCPUs, summing to 3.2 min.", "Its runs, timed or not, include those on the perfect crystal, and any on an element, but not those behind its hull of competing phases."]}}